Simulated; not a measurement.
{"series": "Capture at the levels of N_i in α-Al₂O₃", "what_changes": "the charge", "about": "These values are gathered from the members' own records, and the series may have further members that aren't given here. A pair of members is compared in the methods that have both. The methods disagree on it if two put it in opposite orders, each by more than any stated margin, and it's otherwise too close to tell if one is within that margin. Signs are counted likewise. A percentage is null where the mean size is within the margin. Agreement between methods doesn't show that they're right.", "quantities": [{"quantity": "the level above the valence band, in eV", "methods_and_checks": ["DFT, in supercells of 120 to 224 sites, with the screened hybrid HSE06, r²SCAN with 1/ε∞ of exact exchange (DD-r²SCAN), the middle-range hybrid HISS and plain r²SCAN. Each has its own band edges and its own curves, along the line between the two charges' minima. A small v is a vacancy. HSE06's levels passed their lab check, missing 55 measured ones, mostly in Si, Ge and GaN, by 0.13 eV on average (10% of the gap), while HISS's and r²SCAN's failed it. HSE06's differences within a host missed by 0.14 eV, nearly their own mean size, its only three in oxides were about 0.4 eV too shallow, and no gate oxide or silicon nitride was checked."], "members": [{"member": "(+3/+2)", "note": "Its own record has further notes. The search for starts, in HSE06 or r²SCAN, met a state well under its own lowest N_i(+3), at this charge or another, in which the host had rearranged further or another defect had formed. That state wasn't taken as a start. The search for starts, in HSE06 or r²SCAN, met a state well under its own lowest N_i(+2), at this charge or another, in which the host had rearranged further or another defect had formed. That state wasn't taken as a start.", "HSE06": 1.43, "DD-r²SCAN": 2.24, "HISS": 1.97, "r²SCAN": 0.46}, {"member": "(+2/+1)", "note": "Its own record has further notes. The search for starts, in HSE06 or r²SCAN, met a state well under its own lowest N_i(+2), at this charge or another, in which the host had rearranged further or another defect had formed. That state wasn't taken as a start.", "HSE06": 2.17, "DD-r²SCAN": 3.01, "HISS": 2.74, "r²SCAN": 1.15}, {"member": "(+1/0)", "note": "Its own record has further notes.", "HSE06": 2.34, "r²SCAN": 1.64}, {"member": "(0/-1)", "note": "Its own record has further notes.", "HSE06": 3.93, "DD-r²SCAN": 5.02, "HISS": 4.53, "r²SCAN": 3.19}], "agreement": {"margin": 0.03, "all methods": {"on_each_member's_sign": {"agree": 4, "disagree": 0}, "on_each_pair's_order": {"agree": 6, "disagree": 0}}, "r²SCAN against HSE06": {"on_each_member's_sign": {"agree": 4, "disagree": 0}, "on_each_pair's_order": {"agree": 6, "disagree": 0}, "mean_difference": -0.858, "mean_absolute_difference_as_percent_of_the_mean_size": 34.8, "mean_absolute_difference_in_changes_between_members_as_percent_of_their_mean_size": 15.5}, "DD-r²SCAN against HSE06": {"on_each_member's_sign": {"disagree": 0}, "on_each_pair's_order": {"disagree": 0}, "mean_difference": 0.913, "mean_absolute_difference_as_percent_of_the_mean_size": 36.4, "mean_absolute_difference_in_changes_between_members_as_percent_of_their_mean_size": 11.2}, "HISS against HSE06": {"on_each_member's_sign": {"disagree": 0}, "on_each_pair's_order": {"disagree": 0}, "mean_absolute_difference_as_percent_of_the_mean_size": 22.7, "mean_absolute_difference_in_changes_between_members_as_percent_of_their_mean_size": 2.4}}}, {"quantity": "the mean of the two charges' relaxation energies, in eV", "methods_and_checks": ["DFT, in supercells of 120 to 224 sites, with the screened hybrid HSE06, r²SCAN with 1/ε∞ of exact exchange (DD-r²SCAN), the middle-range hybrid HISS and plain r²SCAN. Each has its own band edges and its own curves, along the line between the two charges' minima. A small v is a vacancy. These missed their lab check: 20 in HSE06, mostly in GaN, were too large by 0.17 eV on average (53% of their mean), as an offset and not a factor, though changes within a host were good to 28%."], "members": [{"member": "(+3/+2)", "note": "Its own record has further notes.", "HSE06": 4.0, "DD-r²SCAN": 4.47, "HISS": 4.6, "r²SCAN": 3.39}, {"member": "(+2/+1)", "note": "Its own record has further notes. HSE06's and r²SCAN's rest on an extended curve.", "HSE06": 4.14, "DD-r²SCAN": 4.48, "HISS": 4.56, "r²SCAN": 3.66}, {"member": "(+1/0)", "note": "Its own record has further notes.", "HSE06": 1.66, "r²SCAN": 1.48}, {"member": "(0/-1)", "note": "Its own record has further notes.", "HSE06": 1.62, "DD-r²SCAN": 1.74, "HISS": 1.74, "r²SCAN": 1.54}], "agreement": {"margin": 0.03, "all methods": {"on_each_member's_sign": {"agree": 4, "disagree": 0}, "on_each_pair's_order": {"agree": 4}}, "r²SCAN against HSE06": {"on_each_member's_sign": {"agree": 4, "disagree": 0}, "on_each_pair's_order": {"agree": 5}, "mean_difference": -0.337, "mean_absolute_difference_as_percent_of_the_mean_size": 11.8, "mean_absolute_difference_in_changes_between_members_as_percent_of_their_mean_size": 19.1}, "DD-r²SCAN against HSE06": {"on_each_member's_sign": {"disagree": 0}, "on_each_pair's_order": {"disagree": 0}, "mean_difference": 0.31, "mean_absolute_difference_as_percent_of_the_mean_size": 9.5, "mean_absolute_difference_in_changes_between_members_as_percent_of_their_mean_size": 13.9}, "HISS against HSE06": {"on_each_member's_sign": {"disagree": 0}, "mean_difference": 0.38, "mean_absolute_difference_as_percent_of_the_mean_size": 11.7, "mean_absolute_difference_in_changes_between_members_as_percent_of_their_mean_size": 19.0}}}, {"quantity": "the classical barrier to capturing an electron, in eV, where the level is in the gap and the curves give one under 2.5", "methods_and_checks": ["DFT, in supercells of 120 to 224 sites, with the screened hybrid HSE06, r²SCAN with 1/ε∞ of exact exchange (DD-r²SCAN), the middle-range hybrid HISS and plain r²SCAN. Each has its own band edges and its own curves, along the line between the two charges' minima. A small v is a vacancy. These missed their lab check: half of 16 in HSE06 were 0.12 to 2.3 eV where the measured activation energy is under 0.09, so a high one doesn't show that the real capture is slow."], "members": [{"member": "(+3/+2)", "note": "Its own record has further notes. HSE06's is 0.1 to 0.7, by where the extension begins."}, {"member": "(+2/+1)", "note": "Its own record has further notes. HSE06's and r²SCAN's rest on an extended curve.", "HSE06": 0.0, "r²SCAN": 0.03}, {"member": "(+1/0)", "note": "Its own record has further notes. HSE06's is not found, as the level stops moving."}, {"member": "(0/-1)", "note": "Its own record has further notes."}]}, {"quantity": "the classical barrier to capturing a hole, in eV, where the level is in the gap and the curves give one under 2.5", "methods_and_checks": ["DFT, in supercells of 120 to 224 sites, with the screened hybrid HSE06, r²SCAN with 1/ε∞ of exact exchange (DD-r²SCAN), the middle-range hybrid HISS and plain r²SCAN. Each has its own band edges and its own curves, along the line between the two charges' minima. A small v is a vacancy. These missed their lab check: half of 16 in HSE06 were 0.12 to 2.3 eV where the measured activation energy is under 0.09, so a high one doesn't show that the real capture is slow."], "members": [{"member": "(+3/+2)", "note": "Its own record has further notes.", "DD-r²SCAN": 0.05}, {"member": "(+2/+1)", "note": "Its own record has further notes. r²SCAN's rests on an extended curve.", "HSE06": 0.03, "DD-r²SCAN": 0.01, "HISS": 0.02}, {"member": "(+1/0)", "note": "Its own record has further notes.", "r²SCAN": 0.05}, {"member": "(0/-1)", "note": "Its own record has further notes. DD-r²SCAN's and HISS's rest on an extended curve."}]}]}